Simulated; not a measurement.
{"material": "amorphous Si₉₄Ge₆ oxide", "family": "silicate glasses and oxynitrides", "design": {"base": "Si", "second": "Ge", "second_percent": 6, "third": null, "third_percent": 0, "fourth": null, "fourth_percent": 0, "nitrogen": 0}, "nominal_atomic_percent": {"Ge": 2.0, "O": 66.67, "Si": 31.33}, "method": "One cell of this glass, which learned potentials quenched from the melt and DFT then relaxed. One cell's values scatter about the glass's. Springs kept the hot anions from pairing. So fast a quench leaves more disorder than a real glass has, and the composition may really crystallise or unmix. VASP then calculated the cells in r²SCAN+rVV10 at one k-point, without spin. A cell counts as relaxed if no force is over 0.15 eV/Å. A learned potential proposes how the ions follow a strain or a field, and directions in which it slides are pinned. That can leave one cell's modulus a fifth too high. The moduli are Voigt's averages, an upper bound. Neighbours are counted within 1.32 times the cation's usual distance to its three nearest anions, and their means are over the cations. The mean bond length averages each kind of bond's median. The formation energy is from the elements' crystals and molecules, whose runs had their own cutoff and k-meshes, with no correction. The electrons' responses are plain r²SCAN's. The spectrum is of independent electrons on a finer mesh, with the empty bands raised by HSE06's shift. Tauc's line is fitted where α is 30,000 to 200,000 per cm, and no gap is given where it ends well below the cells' lowest transitions. The index is at 633 nm, from ε∞ in a finite field, with that spectrum's dispersion.", "check_against_measurements": {"summary": "Against measurements on dense films and bulk glasses of oxides and oxynitrides, this method's mean error, and its root-mean-square error in a change, were: density 1% low and 5% (45 cases); Young's modulus 18% low and 21% (29 cases); index 1% high and 3% (34 cases); dielectric constant κ 3% low and 37% (76 cases); Tauc gap 13% low and 23% (31 cases, and 1 with no value). Over amorphous materials of all sorts, they were 1% high and 2% for 50 bond lengths, and 1% high and 13% for 53 coordination numbers. No formation energy or thermal conductivity was compared.", "properties": {"density": {"bar": "met", "least_change_taken_as_resolved": "12%"}, "Young's modulus": {"bar": "missed, with an error in a change of 21% (23% among films), against a bar of 11% and 64% for predicting no change", "least_change_taken_as_resolved": "26%"}, "refractive index": {"bar": "missed, with an error in a change of 4.1% among films, against a bar of 3.5% and 19% for predicting no change", "least_change_taken_as_resolved": "7%"}, "dielectric constant κ": {"bar": "missed, with an error in a change of 37% (45% among films), against a bar of 15% and 90% for predicting no change", "least_change_taken_as_resolved": "57%"}, "Tauc gap": {"bar": "missed, with an error in a change of 23%, against a bar of 9% and 39% for predicting no change", "least_change_taken_as_resolved": "26%"}, "mean bond length": {"bar": "missed, with an error in a change of 2.7% among films, against a bar of 2% and 22% for predicting no change", "least_change_taken_as_resolved": "4%"}, "mean coordination number": {"bar": "missed, with an error in a change of 13% (15% among films), against a bar of 10% and 69% for predicting no change", "least_change_taken_as_resolved": "17%"}}}, "atoms_in_the_cell": {"Ge": 2, "O": 66, "Si": 31}, "density_g_per_cm3": 2.4, "youngs_modulus_gpa": 69.583, "mean_coordination": 4.0, "mean_bond_length_angstrom": 1.628, "formation_energy_ev_per_atom": -2.882, "bulk_modulus_gpa": 41.676, "shear_modulus_gpa": 28.477, "failures": [], "structure_from_the_learned_potential": {"cubic_cell_side_angstrom": 11.315, "positions_angstrom": {"Ge": [[10.556, 7.821, 3.811], [2.732, 5.239, 0.508]], "O": [[6.01, 4.942, 1.309], [10.578, 8.141, 2.089], [8.119, 6.218, 7.693], [0.028, 9.272, 7.138], [6.756, 0.337, 3.98], [4.344, 7.804, 6.448], [1.035, 8.125, 0.085], [4.394, 9.664, 8.29], [9.075, 7.07, 4.232], [8.043, 3.327, 8.595], [1.097, 2.783, 6.568], [1.696, 8.828, 2.678], [7.18, 9.003, 4.149], [6.015, 4.425, 10.06], [6.206, 3.907, 5.518], [3.602, 3.868, 6.254], [1.338, 10.445, 4.971], [3.091, 6.453, 4.436], [0.368, 10.373, 1.21], [0.224, 0.124, 10.181], [10.257, 1.126, 0.894], [8.231, 2.357, 5.144], [8.564, 5.157, 1.145], [3.346, 9.023, 4.576], [11.049, 0.422, 6.439], [9.377, 0.937, 3.334], [6.813, 6.745, 5.435], [7.676, 2.734, 0.792], [2.852, 7.78, 9.475], [4.719, 8.965, 10.836], [9.405, 10.179, 11.196], [1.762, 7.547, 6.415], [4.146, 6.143, 0.051], [6.442, 8.079, 7.71], [2.844, 2.269, 2.03], [5.793, 10.109, 6.099], [0.432, 7.323, 8.847], [9.73, 3.554, 10.599], [1.529, 5.724, 10.653], [10.546, 6.733, 6.627], [2.543, 10.29, 9.917], [5.058, 1.798, 0.755], [5.482, 3.028, 7.889], [7.629, 4.31, 3.44], [7.236, 0.236, 0.562], [10.019, 3.256, 2.02], [6.993, 6.765, 2.783], [2.666, 1.96, 4.643], [7.136, 9.534, 9.975], [6.469, 1.808, 9.94], [1.63, 0.99, 8.323], [10.452, 9.341, 4.717], [8.893, 4.71, 5.784], [3.307, 3.692, 11.308], [2.753, 11.222, 3.013], [10.183, 4.706, 8.183], [2.132, 5.472, 2.134], [7.087, 8.977, 0.953], [1.625, 4.329, 4.508], [6.456, 6.894, 10.711], [0.564, 1.553, 3.046], [8.36, 10.991, 5.566], [10.518, 2.173, 8.373], [0.488, 6.609, 3.983], [5.509, 5.553, 7.352], [2.616, 1.293, 10.866]], "Si": [[6.59, 1.661, 0.228], [6.936, 10.349, 4.988], [10.422, 1.726, 2.383], [5.239, 8.979, 7.118], [5.647, 5.554, 11.162], [6.51, 3.191, 9.12], [1.821, 5.726, 3.716], [7.509, 7.434, 4.15], [1.782, 0.38, 9.818], [7.806, 10.148, 0.038], [8.241, 0.916, 4.472], [6.697, 6.624, 7.056], [3.495, 2.2, 0.564], [2.178, 1.415, 3.205], [3.65, 9.175, 9.64], [0.605, 8.811, 1.472], [1.453, 7.246, 10.095], [3.088, 7.691, 5.475], [7.738, 3.881, 4.993], [9.63, 3.404, 8.972], [2.271, 9.893, 3.773], [10.695, 11.093, 0.171], [5.145, 4.093, 6.718], [9.038, 3.643, 0.758], [6.265, 8.479, 10.917], [0.381, 7.692, 7.271], [2.264, 3.251, 5.537], [0.392, 1.577, 7.417], [11.299, 10.232, 5.826], [7.315, 5.296, 2.196], [9.456, 5.587, 7.037]]}}, "structure_relaxed_by_dft": {"cubic_cell_side_angstrom": 11.275, "positions_angstrom": {"Ge": [[10.498, 7.788, 3.784], [2.718, 5.214, 0.493]], "O": [[5.972, 4.891, 1.293], [10.535, 8.109, 2.06], [8.09, 6.193, 7.679], [0.021, 9.265, 7.108], [6.723, 0.356, 3.971], [4.326, 7.776, 6.448], [1.052, 8.079, 0.076], [4.376, 9.649, 8.284], [9.011, 7.038, 4.182], [8.024, 3.317, 8.558], [1.084, 2.789, 6.544], [1.702, 8.771, 2.667], [7.124, 8.979, 4.12], [5.994, 4.398, 10.01], [6.182, 3.915, 5.502], [3.58, 3.873, 6.238], [1.335, 10.402, 4.936], [3.083, 6.425, 4.416], [0.393, 10.335, 1.203], [0.221, 0.141, 10.138], [10.224, 1.125, 0.899], [8.205, 2.35, 5.157], [8.527, 5.164, 1.144], [3.364, 8.995, 4.555], [11.002, 0.443, 6.385], [9.344, 0.943, 3.332], [6.774, 6.735, 5.433], [7.665, 2.731, 0.803], [2.854, 7.728, 9.425], [4.699, 8.924, 10.824], [9.388, 10.128, 11.162], [1.749, 7.535, 6.378], [4.127, 6.134, 0.049], [6.416, 8.062, 7.714], [2.828, 2.28, 2.02], [5.762, 10.083, 6.088], [0.418, 7.307, 8.805], [9.714, 3.56, 10.565], [1.514, 5.673, 10.586], [10.493, 6.734, 6.579], [2.508, 10.228, 9.902], [5.052, 1.785, 0.771], [5.463, 2.992, 7.852], [7.596, 4.275, 3.418], [7.228, 0.227, 0.59], [10.007, 3.267, 2.021], [6.902, 6.727, 2.777], [2.676, 1.942, 4.638], [7.11, 9.502, 9.953], [6.466, 1.783, 9.915], [1.633, 0.97, 8.273], [10.4, 9.31, 4.684], [8.869, 4.709, 5.751], [3.326, 3.68, 11.25], [2.758, 11.177, 2.978], [10.167, 4.699, 8.146], [2.105, 5.46, 2.111], [7.077, 8.929, 0.973], [1.614, 4.3, 4.473], [6.445, 6.858, 10.671], [0.57, 1.538, 3.053], [8.329, 10.941, 5.553], [10.485, 2.162, 8.351], [0.474, 6.583, 3.974], [5.481, 5.533, 7.359], [2.621, 1.285, 10.817]], "Si": [[6.584, 1.652, 0.247], [6.896, 10.319, 4.968], [10.393, 1.732, 2.386], [5.215, 8.958, 7.113], [5.62, 5.523, 11.11], [6.493, 3.16, 9.081], [1.807, 5.704, 3.696], [7.444, 7.409, 4.129], [1.782, 0.374, 9.775], [7.791, 10.103, 0.056], [8.211, 0.917, 4.471], [6.664, 6.607, 7.053], [3.493, 2.191, 0.561], [2.185, 1.41, 3.196], [3.633, 9.13, 9.624], [0.614, 8.766, 1.457], [1.447, 7.2, 10.04], [3.085, 7.664, 5.453], [7.712, 3.871, 4.976], [9.608, 3.401, 8.939], [2.281, 9.851, 3.746], [10.668, 11.055, 0.175], [5.12, 4.081, 6.704], [9.019, 3.654, 0.763], [6.248, 8.439, 10.896], [0.37, 7.684, 7.232], [2.257, 3.241, 5.517], [0.39, 1.575, 7.383], [11.248, 10.209, 5.785], [7.266, 5.27, 2.187], [9.425, 5.579, 7.009]]}}, "run_times": ["melt and quench on the learned potential PET-MAD-S 1.6 (with VASP's single points, to correct its pressure), 4 runs (99 atoms): 4,880 to 6,709 s each on 4 vCPUs (AMD EPYC).", "r²SCAN+rVV10 relaxation in VASP, 6 runs (99 atoms): 425 to 861 s each on 16 vCPUs (AMD EPYC, Intel Xeon).", "r²SCAN response to a field in VASP, 4 runs (99 atoms): 891 to 2,569 s each on 16 vCPUs (AMD EPYC, Intel Xeon).", "r²SCAN response to a field in VASP (again, by damped steps, as the Born charges had missed their sum rule), 3 runs (99 atoms): 1,258 to 3,330 s each on 16 vCPUs (AMD EPYC, Intel Xeon).", "r²SCAN+rVV10 force constants in VASP, 4 runs (99 atoms): 1,137 to 1,455 s each on 16 vCPUs (AMD EPYC).", "r²SCAN+rVV10 elastic constants in VASP, 6 runs (99 atoms): 1,456 to 2,765 s each on 16 vCPUs (AMD EPYC, Intel Xeon).", "HSE06 levels in VASP, 4 runs (99 atoms): 141 to 207 s each on 16 vCPUs (AMD EPYC, Intel Xeon).", "r²SCAN optical spectrum in VASP, 4 runs (99 atoms): 385 to 886 s each on 16 vCPUs (AMD EPYC, Intel Xeon).", "melt and quench on the learned potential PET-MAD-S 1.6, 2 runs (99 atoms): 3,041 to 4,512 s each on 4 vCPUs (Intel Xeon)."]}